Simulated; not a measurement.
{"formula": "GaAs", "space_group": "F-43m", "property": "point defect", "of": {"defect": "interstitial Cr"}, "method": {"name": "r²SCAN supercell at one k-point, searched from several starting structures in PBEsol, corrected for its size, and set against HSE06's band edges, with the energies of the states that are stable or nearly so from a larger supercell of 128 atoms", "program": "VASP 6.6.1, with our DFT code for the band edges and the permittivity, and pydefect 0.10.1 for the correction", "known_error": "Twenty-nine levels of Ti to Cu, nearly all in tetrahedral semiconductors, were 0.2 eV from measured ones on average, but both in gaps of over 3.5 eV were 0.8 too high; formation energies were 0.5 eV off for Schottky and Frenkel pairs, nearly all in halides, and a like calculation of neutral oxygen vacancies was 0.8 eV off; those tests had no larger supercell."}, "caution": "Some of these results are doubtful; see the notes after them.", "values": {"host_band_gap_eV": 1.35, "stable_charges": [2, 1, 0], "further_charges_may_be_stable": true, "transition_levels": [{"charges": "+2/+1", "above_valence_band_eV": 0.11, "below_conduction_band_eV": 1.24}, {"charges": "+1/0", "above_valence_band_eV": null, "below_conduction_band_eV": null}], "formation_energy_with_fermi_level_at_valence_band_top_eV": {"+3": 1.82, "+2": 1.36, "+1": 1.47, "0": null}, "formation_energy_with_fermi_level_in_mid_gap_eV": 2.14, "growth_for_these_energies": {"favours_the_defect": "most", "chemical_potentials_from_elements_at_0_K_eV": {"Cr": -0.08}, "in_equilibrium_with": ["solid CrAs from the Materials Project", "solid CrGa (structure by analogy)"]}, "unpaired_electrons": {"+2": 4, "+1": 5}}, "structure": {"cell": {"a": 5.666}, "sites": [["Ga", "4a", 0, 0, 0], ["As", "4c", 0.25, 0.25, 0.25]], "relaxed_in": "r²SCAN", "starting_structure": "a measured one from the Crystallography Open Database"}, "ground_state": {"method": "r²SCAN", "program": "our DFT code", "energy_above_hull_meV_per_atom": 0, "magnetic_order": "none"}, "notes_on_the_results": {"notes": ["Charges from +4 to −4 were calculated, in a supercell of 54 atoms whose images lie 12.0 Å apart. There, at one mean-value k-point, away from Γ, VASP relaxed 48 defect structures with PBEsol, and then, with r²SCAN, the best at each charge that the defect held. A relaxation stops, often at its first step in the second functional, once it is predicted to gain under 4 meV more in the first or 8 meV in the second, and that gain is counted. One that runs out of steps may have up to 50 meV left. The size correction (after Kumagai and Oba) uses a static permittivity of 13.6.", "Aligned by the mean electrostatic potential, HSE06's valence-band top lies 0.16 eV below r²SCAN's, and its conduction-band bottom 0.25 eV above r²SCAN's, whose gap is 0.94 eV with the supercell's settings. Unless it is said below, a deep level stays put while those edges move, so its depth changes by that edge's shift.", "With r²SCAN, VASP also relaxed the states that are stable or nearly so in a larger supercell, of 128 atoms whose images lie 16.0 Å apart, and corrected them likewise. That changed their energies by +0.01 eV at +2 and −0.02 eV at +1. The results include those changes, while the structures and any other state's energy are the first cell's. Counting from the valence-band top, the first cell alone gave (+2/+1) at 0.14 eV; (+1/0) not settled.", "The level (+1/0) isn't given: a further electron may well be held like the one before it, but this method can't show how deeply. It isn't known whether the defect can turn negative.", "At a charge of +2, with four unpaired electrons and 95% of the atoms' spin on one Cr, it has 4 Ga at 2.63 Å and 6 As at 2.76 to 2.95 Å. At a charge of +1, with five unpaired electrons and 92% of the atoms' spin on one Cr, it has 4 Ga at 2.60 Å and 6 As at 2.83 to 2.88 Å.", "From its element at 0 K, whatever else that would form, it costs 0.08 eV less.", "Where Cr has a partly filled d or f shell, its levels are less sure, since r²SCAN misplaces such a shell. That near the valence-band top, and at so high a charge, (+2/+1) may not lie in the gap at all, given the error of the correction for the cell's size.", "These further numbers aren't settled. By r²SCAN's own states, at +4, +3, +2, +1, 0, −1, −2, −3 and −4, (+1/0) lies 0.46 eV inside the conduction band.", "These numbers aren't settled, and are only for information. With the Fermi level at the valence-band top, the formation energy came out at 2.81 eV or less at a charge of 0. A bound isn't a run's energy, but that of the next charge with a weakly bound carrier added.", "With the Fermi level at the valence-band top, the formation energy is 3.00 eV at a charge of +4, 5.26 eV at −1, 7.48 eV at −2 and 12.89 eV at −4. By these runs those charges are never stable, and in a larger cell the defect may not keep them.", "At a charge of +3, where it isn't stable, the last carriers may be the band's own, which only so small a cell holds near the defect. The size correction reaches 1.5 eV in the first supercell, so the energy at a charge of +3 is less sure. The level (+2/+1) lies inside r²SCAN's own valence band, and would leave the gap if it moved with that edge to HSE06's. Only its likeliest places were calculated, so a lower one may have been missed. Only the nearest neighbours are listed, so longer bonds may be left out.", "The functionals r²SCAN, HSE06 and DD-RSH-CAM agree that this defect can turn positive (a donor level), and that it is stable at a charge of +2, +1 and 0. A level counts here however deep it is, and needn't dope the crystal. Further charges may be stable in each. The one level that can be compared is (+2/+1): r²SCAN, HSE06 and DD-RSH-CAM put it 8%, 10% and 14% of the way up their gaps, and differ by 6% of the gap. Levels that aren't settled in r²SCAN, HSE06 or DD-RSH-CAM are left out of this comparison, and the functionals may differ more on those. These results aren't independent: each hybrid starts from r²SCAN's structures and spins and tries no other charge, and r²SCAN takes HSE06's band edges.", "Across a series of dopants between the atoms in this crystal, r²SCAN, HSE06 and DD-RSH-CAM mostly agree on the trend of the levels that all three give as values. Among 16 dopants, 66 pairs of those levels have the same charges and lie at least 5% of the gap apart in some functional, and all three put 65 of these pairs in the same order. That leaves out any level that one of them doesn't settle, on which they may agree less. On whether a dopant can turn positive, negative, both or neither anywhere in the gap, they agree for 18 of the 18 whose stable charges all three give.", "The remaining notes are on the crystal's structure and ground state.", "At its size, the gap in r²SCAN is typically 20 to 40% too narrow, by our tests, and can be under half the real one."]}, "run_times": {"this_property": ["Our DFT code, r²SCAN single point (2 atoms, 6×6×6 k-mesh): 3 s on 4 vCPUs (AMD EPYC).", "Our DFT code, HSE06 single point with band energies (2 atoms, 7×7×7 k-mesh, bands at 1 k-point): 8 s on 16 vCPUs (AMD EPYC).", "Our DFT code, r²SCAN single point with band energies (2 atoms, 7×7×7 k-mesh, bands at 4 k-points): 4 s on 4 vCPUs (AMD EPYC).", "Our DFT code, r²SCAN DFPT Γ-point phonons, permittivity and Born charges with their ground state (2 atoms, 8×8×8 k-mesh, further k-points of its own for the field's response): 16 s on 4 vCPUs (Intel Xeon).", "pydefect, finite-size charge corrections, 56 runs: 1 to 3 s each on 4 vCPUs, summing to 2.1 min.", "Its runs, timed or not, include those on the perfect crystal, and any on an element, but not those behind its hull of competing phases."]}}